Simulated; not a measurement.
{"formula": "Cu2CdSnTe2S2", "space_group": "Fmm2", "property": "point defect", "of": {"defect": "interstitial H"}, "method": {"name": "HSE06 supercell at one k-point, with the atoms held where r²SCAN+rVV10 left them after a search in PBEsol, and corrected for its size", "program": "VASP 6.6.1, with our DFT code for the band gap and the permittivities, and pydefect 0.10.1 for the correction", "known_error": "Hydrogen's levels were 0.09 eV from measured ones on average in eight semiconductors; those tests had no host whose gap r²SCAN closes."}, "notes": ["Charges from +1 to −1 were calculated, in a supercell of 48 atoms whose images lie 11.0 Å apart. There, at one mean-value k-point, away from Γ, VASP relaxed twelve defect structures with PBEsol, and then, with r²SCAN+rVV10, the best at each charge that the defect held. A relaxation stops, often at its first step in the second functional, once it is predicted to gain under 4 meV more in the first or 8 meV in the second, and that gain is counted. One that runs out of steps may have up to 50 meV left. The size correction (after Kumagai and Oba) uses a static permittivity of 12.0 to 13.9 by axis, from our DFT code's perturbation theory with r²SCAN. That functional gives this crystal a direct gap of only 0.06 eV, so the permittivity is a rough one, from a coarse k-mesh that avoids the points of high symmetry.", "Only its likeliest places were calculated, so a lower one may have been missed. Only the nearest neighbours are listed, so longer bonds may be left out.", "The remaining notes are on the crystal's structure and ground state.", "r²SCAN+rVV10 puts Cu's and Ag's filled d levels too high, so such a compound's gap is typically 0.6 to 1.1 eV too narrow, and can close."], "caution": "Some of these results are doubtful; see the notes after them.", "values": {"host_band_gap_eV": 0.56, "stable_charges": [1, 0], "further_charges_may_be_stable": true, "transition_levels": [{"charges": "+1/0", "above_valence_band_eV": null, "below_conduction_band_eV": null}]}, "structure": {"cell": {"a": 8.31, "b": 8.333, "c": 11.581}, "sites": [["Cu", "8b", 0.25, 0.25, 0], ["Cd", "4a", 0, 0, 0.2059], ["Sn", "4a", 0, 0, 0.7189], ["Te", "8c", 0, 0.247, 0.3694], ["S", "8d", 0.2372, 0, 0.5879]], "relaxed_in": "r²SCAN+rVV10", "starting_structure": "a calculated one from the Open Quantum Materials Database"}, "ground_state": {"method": "r²SCAN+rVV10", "program": "our DFT code", "energy_above_hull_meV_per_atom": 58, "magnetic_order": "none"}, "notes_on_the_results": {"notes": ["VASP then ran HSE06 on three of the defect's structures and on the perfect cell, with the atoms held. Those are the states that were stable in r²SCAN or might become so, and the hybrid hasn't tested any other charge. The valence-band top is the perfect cell's highest level, moved by r²SCAN's step from its k-point to the true top, and the gap of 0.6 eV is HSE06's by our DFT code. Spin–orbit coupling is left out, and may narrow that gap by up to a few tenths of an eV.", "As the Fermi level rises through the gap, the defect's charge goes from +1 to 0. (+1/0) isn't settled: at a charge of 0, not every starting structure settled in the search for a distortion that traps its electron. It isn't known whether the defect can turn negative.", "Counting from the valence-band top, the study from r²SCAN+rVV10's energies, in the same gap, has (+1/0) not settled.", "At a charge of +1, it has 1 S at 1.38 Å, and one Cu atom has moved 0.8 Å away from it.", "These further numbers aren't settled. By HSE06's own states, at +1, 0 and −1, (+1/0) lies 0.26 eV inside the conduction band.", "In r²SCAN+rVV10 the crystal's bands meet or nearly do, so its step to the valence-band top is rough."]}, "run_times": {"this_property": ["Our DFT code, r²SCAN single point, 2 runs (8 atoms): 5 s (4×4×4 k-mesh) and 51 s (432 k-points) on 4 vCPUs.", "Our DFT code, r²SCAN single point with band energies, 4 runs (8 atoms): from 8 s (5×5×5 k-mesh, bands at 4 k-points) to 50 s (245 k-points, bands at 183 k-points) on 4 vCPUs, summing to 96 s.", "Our DFT code, HSE06 single point with band energies, 2 runs (8 atoms, 75 k-points): 56 s (bands at 4 k-points) and 86 s (bands at 2 k-points) on 16 vCPUs.", "Our DFT code, HSE06 single point (8 atoms, 75 k-points): 65 s on 16 vCPUs (Intel Xeon).", "Our DFT code, r²SCAN DFPT permittivity and Born charges with their ground state (8 atoms, 45 k-points): 9.7 min on 4 vCPUs (Intel Xeon Platinum 8488C).", "Our DFT code, r²SCAN DFPT Γ-point phonons with their ground state (8 atoms, 45 k-points): 7.8 min on 16 vCPUs (AMD EPYC).", "pydefect, finite-size charge corrections, 15 runs: 2 to 3 s each on 4 vCPUs, summing to 31 s.", "Its runs, timed or not, include those on the perfect crystal, and the semilocal search for the defect's structures."]}}